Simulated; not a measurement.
{"formula": "BaZr2O5", "space_group": "C2/m", "property": "refractive index and optical absorption", "method": {"name": "r²SCAN by independent particles, moved to HSE06's gap, without excitons, local fields, phonons or spin–orbit coupling", "program": "dft", "known_error": "In our tests on 54 crystals with direct gaps over 1.2 eV, it missed the refractive index measured below the gap by 3% on average, while Abbe numbers were about a quarter too high, and absorption near the edge was often only half the measured."}, "notes": ["Coordinates of k are in the reciprocal axes of the conventional cell.", "The remaining notes are on the crystal's structure and ground state.", "The gap in r²SCAN is typically 20 to 30% too narrow, by our tests."], "values": {"refractive_index_at_long_wavelengths": 1.97, "electronic_permittivity": 3.87, "refractive_index_at_589_nm": 2.0, "refractive_index_at_589_nm_by_polarisation": {"nearly perpendicular to the bc plane": 2.0, "along b": 2.01, "at 6° from c": 2.01}, "birefringence_at_long_wavelengths": 0.013, "birefringence_at_589_nm": 0.014, "abbe_number": 39, "onset_of_direct_absorption_at_1_per_μm_eV": 5.4, "onset_above_band_gap_eV": 0.75, "onset_of_direct_absorption_at_10_per_μm_eV": 6.02, "direct_absorption_at_589_nm_per_μm": 0, "efficiency_of_an_ideal_solar_cell_0.5_μm_thick_by_direct_absorption_percent": 0.0}, "structure": {"cell": {"a": 18.38, "b": 4.127, "c": 9.874, "beta": 102.17}, "sites": [["Ba", "2a", 0, 0, 0], ["Ba", "4i", 0.1494, 0, 0.5028], ["Zr", "4i", 0.2924, 0, 0.1292], ["Zr", "4i", 0.3421, 0, 0.8159], ["Zr", "4i", 0.4624, 0, 0.2915], ["O", "2d", 0, 0.5, 0.5], ["O", "4i", 0.0379, 0, 0.7231], ["O", "4i", 0.1765, 0, 0.1629], ["O", "4i", 0.2377, 0, 0.8991], ["O", "4i", 0.2983, 0, 0.6196], ["O", "4i", 0.35, 0, 0.3198], ["O", "4i", 0.3873, 0, 0.0617], ["O", "4i", 0.4497, 0, 0.8111]], "relaxed_in": "r²SCAN", "starting_structure": "a guess, made by putting other elements into another crystal's structure, and relaxing or resizing it with learned potentials"}, "ground_state": {"method": "r²SCAN", "program": "dft", "energy_above_hull_meV_per_atom": 88, "magnetic_order": "none"}, "notes_on_the_results": {"notes": ["Every transition is moved up by 1.07 eV, which makes the least direct gap 5.00 eV, as in HSE06. The band gap in HSE06 is 4.66 eV, and without phonons nothing is absorbed between the two.", "The transition across r²SCAN's least direct gap, at the zone-boundary point k = (1, 0, −0.5), is weak: its Kane energy 2|p|²/m is 0.02 eV, as a mean over polarisations. The first transition at that point whose mean Kane energy is 1 eV or more lies 1.18 eV higher.", "Direct absorption that is under 1 per μm, but can still matter in a thick piece, begins at the least direct gap of 5.00 eV.", "Some polarisation reaches 1 per μm at 5.27 eV, and at 5.78 eV all of them do, a spread of 0.51 eV. The first polarisation lies along b and the last at 44° from a, 90° apart.", "Up to 12 eV, the mean ε₂, smoothed, has peaks of 5.5 at 7.5 eV and 5.1 at 9.4 eV.", "The onsets share the error of HSE06's gap. In our tests on crystals other than halides to which it gave 4 to 6 eV, HSE06 missed 14 measured band gaps by 0.4 eV on average, nearly always too narrow, and 28 edges of absorption by as much, either way."]}, "run_times": {"this_property": ["HSE06 single point with band energies (24 atoms, 15 k-points, bands at 3 k-points): 17 s on 16 vCPUs (AMD EPYC).", "r²SCAN single point with independent-particle optics (24 atoms, 60 k-points, 122 empty bands): 14 min on 4 vCPUs (AMD EPYC).", "r²SCAN single point with independent-particle optics (24 atoms, 60 k-points, 1 k-point for the optics, 88 empty bands): 13 s on 16 vCPUs (AMD EPYC).", "Together these used 64 vCPU-minutes."]}}